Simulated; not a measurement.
{"formula": "Hf3Pd2Cu", "space_group": "P4/mmm", "property": "Bader charges", "method": {"name": "r²SCAN, with Bader's analysis of the density", "program": "our DFT code", "known_error": "In our tests on over 100 crystals, our DFT code's and VASP's mean charges of an element differed by 0.01 e in the median, and by about 0.3 e at most, in perchlorates, where our DFT code's match a calculation with all the electrons."}, "notes": ["Sites are numbered by element in the order of the structure's list, and are given only where an element's atoms differ by 0.05 e or more.", "A Bader charge is not an oxidation state: in a salt it's usually smaller, and in an alloy it also counts how the atoms share the space.", "Our own script averages the atoms' charges, and gives any maximum of the density on a bond between two like atoms of a non-metal or metalloid to those atoms.", "Electrons between the atoms, as in an electride, count as an atom's unless the density has a maximum there.", "The values leave out spin–orbit coupling."], "values": {"mean_charges_e": {"Hf": 1.47, "Pd": -1.58, "Cu": -1.25}, "charges_of_unlike_sites_e": {"Hf1": 1.56, "Hf2": 1.43}, "mean_basin_volumes_Å3": {"Hf": 14.6, "Pd": 21.8, "Cu": 18.0}}, "structure": {"cell": {"a": 3.326, "c": 9.544}, "sites": [["Hf", "1a", 0, 0, 0], ["Hf", "2g", 0, 0, 0.3398], ["Pd", "2h", 0.5, 0.5, 0.1694], ["Cu", "1d", 0.5, 0.5, 0.5]], "relaxed_in": "r²SCAN", "starting_structure": "a calculated one from the Alexandria database"}, "ground_state": {"method": "r²SCAN", "program": "our DFT code", "energy_above_hull_meV_per_atom": 95, "magnetic_order": "none"}, "run_times": {"this_property": ["Our DFT code, r²SCAN single point with Bader charges (6 atoms, 864 k-points): 31 s on 4 vCPUs (Intel Xeon)."]}}